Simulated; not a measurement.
{"material": "amorphous Hf₀.₇Nd₀.₃O₁.₈₅ on 4H-SiC", "family": "amorphous insulators on GaN and silicon carbide", "design": {"channel": "4H-SiC", "host": "Hf", "guest": "Nd", "share": 0.3, "nitrogen": 0}, "what": "one cell of amorphous Hf₀.₇Nd₀.₃O₁.₈₅", "formula": "Hf24Nd10O63", "method": "Quenched from the melt with the learned potential PET-MAD, which also gave the vibrations, and relaxed with its cell in r²SCAN (our DFT code). The gap with vibrations is from one snapshot, so its difference from the gap at rest is noisy. A gap is at Γ. It passes over one filled level for every 20 anions, and up to as many empty ones that are spread over fewer than ten atoms. The optical permittivity is from r²SCAN in VASP.", "check_against_measurements": {"summary": "Barriers for holes were compared with 18 photoemission values from three groups, mostly of simple oxides on GaN. A change of insulator within one group's values was 0.63 eV off, against 1.03 eV for predicting no change, but among the metal oxides alone it was hardly better than predicting no change. Barriers for electrons failed the same check (1.6 eV off, no better than no change), and oxynitrides, the interface's own dipole and the other properties are unchecked.", "properties": {"barrier for holes": {"bar": "missed, with an error in a change of 0.63 eV, where 0.5 was allowed and predicting no change gives 1.03", "least_change_taken_as_resolved": "0.65 eV"}}, "failed": {"barrier for electrons": "an error in a change of 1.63 eV, against a bar of 0.50 and 1.60 for predicting no change"}}, "known_limit": "Against 12 measured cases on GaN and SiC, ten of this method's conduction edges were within about 0.8 eV, as often high as low. MgO's was about 3 eV too low, and that of an oxide of Al and Ti 1.5 eV too high. So a change in the barrier for electrons between insulators was no better than predicting none. Where our DFT code holds a lanthanide's 4f shell in the core, it uses pslibrary's PAW files with an added f projector. That projector was set by agreement with VASP, so a repeat in VASP isn't wholly independent.", "caveats": ["The learned potential treated Nd as La. DFT has Nd with its 4f shell in the core, so the edges leave out any 4f levels.", "By our own rule, a cell is partly crystallised if its cations' strongest Bragg peak is over half a perfect crystal's. Glassy ones have 0.15 to 0.4 of it, and some lie between.", "The hybrid's gaps of these glasses can miss those of real films by about 2 eV either way. Silica's is 9.9 eV against a measured 8.9 (Afanas'ev and Stesmans, 2000), and MgO's barriers on GaN are 2.3 eV for holes and 0.1 for electrons, against a measured 1.2 and 2.8 (Supardan and colleagues, 2019)."], "quench_ps": 13.8, "partly_crystallised": false, "density_g_cm3": 8.437, "optical_permittivity_zz": 4.114, "gap_ev": {"r2scan": 4.328, "hse06": 5.323, "dielectric_dependent_pbe0": 6.013, "dielectric_dependent_pbe0_with_vibrations": 5.833}, "cations": {"Hf": {"anions_around": 6.25, "median_bond_angstrom": 2.096}, "Nd": {"anions_around": 7.3, "median_bond_angstrom": 2.47}}, "largest_force_left_ev_angstrom": 0.053, "structure_from_learned_potential": {"lattice_angstrom": [[11.045, 0.0, 0.0], [0.0, 11.045, 0.0], [0.0, 0.0, 11.045]], "sites_fractional": [["O", 0.7591, 0.8241, 0.1403], ["Hf", 0.4292, 0.8881, 0.3304], ["Hf", 0.1015, 0.8144, 0.4225], ["Hf", 0.9493, 0.7373, 0.1533], ["O", 0.3699, 0.0466, 0.9472], ["O", 0.3147, 0.8091, 0.9285], ["O", 0.2475, 0.9082, 0.3261], ["Hf", 0.7671, 0.9595, 0.0095], ["O", 0.8288, 0.9737, 0.5741], ["Nd", 0.4227, 0.3972, 0.1583], ["O", 0.0842, 0.1853, 0.585], ["O", 0.4429, 0.871, 0.1491], ["Hf", 0.7453, 0.041, 0.7306], ["O", 0.249, 0.565, 0.6615], ["O", 0.8348, 0.6286, 0.2612], ["O", 0.3921, 0.4874, 0.3574], ["O", 0.6403, 0.6338, 0.8904], ["Nd", 0.7729, 0.8275, 0.3883], ["O", 0.8605, 0.3917, 0.9203], ["O", 0.0399, 0.4135, 0.6963], ["O", 0.253, 0.2899, 0.7336], ["Hf", 0.0571, 0.3556, 0.2924], ["O", 0.7686, 0.2152, 0.4792], ["Hf", 0.6367, 0.3199, 0.5699], ["O", 0.1163, 0.0624, 0.7932], ["Nd", 0.9234, 0.5382, 0.5587], ["Hf", 0.6652, 0.1418, 0.3351], ["O", 0.4744, 0.3614, 0.6381], ["O", 0.5899, 0.9351, 0.6953], ["Nd", 0.9684, 0.7512, 0.8442], ["O", 0.2567, 0.7002, 0.4336], ["O", 0.8808, 0.17, 0.7013], ["O", 0.8476, 0.6322, 0.7467], ["O", 0.3981, 0.0738, 0.2589], ["Nd", 0.1703, 0.9625, 0.9868], ["Hf", 0.3286, 0.7206, 0.6059], ["O", 0.6508, 0.0607, 0.1541], ["O", 0.1188, 0.7531, 0.0553], ["O", 0.3708, 0.0352, 0.711], ["Hf", 0.5518, 0.5853, 0.4041], ["O", 0.6139, 0.3722, 0.8841], ["O", 0.7063, 0.6673, 0.4966], ["O", 0.4123, 0.8789, 0.5197], ["Hf", 0.7392, 0.4932, 0.8355], ["Hf", 0.9595, 0.0426, 0.2106], ["Hf", 0.9209, 0.1153, 0.5071], ["Hf", 0.0042, 0.4575, 0.0128], ["O", 0.0847, 0.9984, 0.4667], ["O", 0.6876, 0.2916, 0.2362], ["Hf", 0.196, 0.0291, 0.6292], ["O", 0.2388, 0.276, 0.3025], ["O", 0.1364, 0.4684, 0.1594], ["O", 0.9103, 0.4078, 0.3917], ["O", 0.6616, 0.4407, 0.4269], ["O", 0.5488, 0.7443, 0.3173], ["Nd", 0.3062, 0.348, 0.5148], ["Hf", 0.4801, 0.0445, 0.096], ["O", 0.5315, 0.2051, 0.4497], ["O", 0.3428, 0.6161, 0.1524], ["O", 0.436, 0.7574, 0.7481], ["O", 0.8263, 0.0478, 0.3402], ["O", 0.6013, 0.5203, 0.2043], ["O", 0.1103, 0.5794, 0.8987], ["Hf", 0.2192, 0.0944, 0.3306], ["Nd", 0.7247, 0.2596, 0.031], ["Hf", 0.0421, 0.2403, 0.7567], ["O", 0.1822, 0.8456, 0.6246], ["O", 0.4869, 0.2324, 0.053], ["O", 0.0818, 0.6848, 0.2809], ["O", 0.7392, 0.438, 0.6639], ["O", 0.0962, 0.3306, 0.9164], ["O", 0.4779, 0.6241, 0.5593], ["O", 0.8707, 0.1068, 0.0723], ["O", 0.9705, 0.8752, 0.2853], ["O", 0.9495, 0.897, 0.0357], ["O", 0.5851, 0.9803, 0.4045], ["Hf", 0.2577, 0.6528, 0.9971], ["Hf", 0.7745, 0.4555, 0.2758], ["Hf", 0.2037, 0.4558, 0.7944], ["Nd", 0.6375, 0.7208, 0.6871], ["O", 0.964, 0.739, 0.5081], ["O", 0.0203, 0.1768, 0.3316], ["O", 0.9089, 0.6228, 0.0117], ["O", 0.141, 0.4643, 0.4137], ["O", 0.1361, 0.063, 0.1633], ["O", 0.9138, 0.3821, 0.1596], ["Hf", 0.2272, 0.5814, 0.2997], ["Hf", 0.4477, 0.9131, 0.8361], ["O", 0.5786, 0.9071, 0.9636], ["Hf", 0.4893, 0.0469, 0.5599], ["O", 0.3109, 0.1127, 0.5005], ["Nd", 0.4507, 0.2525, 0.8263], ["Nd", 0.5844, 0.7111, 0.0929], ["O", 0.8069, 0.897, 0.835], ["O", 0.6994, 0.1013, 0.8983], ["O", 0.6054, 0.1594, 0.6718], ["O", 0.3296, 0.4865, 0.9299]]}, "structure_after_r2scan": {"lattice_angstrom": [[10.887, -0.063, -0.083], [-0.063, 11.038, 0.271], [-0.083, 0.271, 11.036]], "sites_fractional": [["O", 0.7586, 0.8187, 0.1458], ["Hf", 0.4229, 0.8797, 0.3394], ["Hf", 0.1034, 0.8149, 0.4264], ["Hf", 0.9583, 0.7336, 0.1586], ["O", 0.3683, 0.0452, 0.9401], ["O", 0.3156, 0.7996, 0.9302], ["O", 0.24, 0.9308, 0.3425], ["Hf", 0.771, 0.9568, 0.0151], ["O", 0.811, 0.9712, 0.5784], ["Nd", 0.4556, 0.3819, 0.1885], ["O", 0.0841, 0.1828, 0.5831], ["O", 0.4215, 0.8702, 0.1554], ["Hf", 0.7407, 0.0416, 0.7358], ["O", 0.2474, 0.5559, 0.6342], ["O", 0.8488, 0.6249, 0.275], ["O", 0.4087, 0.4892, 0.3718], ["O", 0.632, 0.6406, 0.8969], ["Nd", 0.7787, 0.8337, 0.3845], ["O", 0.843, 0.3987, 0.9312], ["O", 0.0245, 0.4092, 0.6855], ["O", 0.2418, 0.2926, 0.7343], ["Hf", 0.0618, 0.3635, 0.2892], ["O", 0.7598, 0.2126, 0.4764], ["Hf", 0.6339, 0.317, 0.5714], ["O", 0.1116, 0.0422, 0.7912], ["Nd", 0.8902, 0.5402, 0.5555], ["Hf", 0.6602, 0.139, 0.3353], ["O", 0.4709, 0.3577, 0.6369], ["O", 0.5828, 0.9371, 0.7034], ["Nd", 0.9567, 0.75, 0.855], ["O", 0.3025, 0.7162, 0.4085], ["O", 0.8789, 0.1659, 0.6987], ["O", 0.8349, 0.633, 0.7469], ["O", 0.4174, 0.0759, 0.2595], ["Nd", 0.1729, 0.95, 0.9884], ["Hf", 0.3386, 0.7148, 0.6012], ["O", 0.6556, 0.0583, 0.1549], ["O", 0.12, 0.7435, 0.0486], ["O", 0.3619, 0.0315, 0.7068], ["Hf", 0.5663, 0.5928, 0.4142], ["O", 0.5985, 0.372, 0.8939], ["O", 0.7145, 0.6762, 0.5067], ["O", 0.4171, 0.882, 0.5266], ["Hf", 0.7211, 0.4958, 0.84], ["Hf", 0.9735, 0.0504, 0.2138], ["Hf", 0.9157, 0.1106, 0.5116], ["Hf", 0.9992, 0.4575, 0.0086], ["O", 0.051, 0.9825, 0.4882], ["O", 0.6631, 0.2993, 0.2318], ["Hf", 0.1853, 0.0206, 0.6234], ["O", 0.2659, 0.2964, 0.2839], ["O", 0.1297, 0.4856, 0.1496], ["O", 0.9209, 0.4025, 0.3934], ["O", 0.6833, 0.4494, 0.4343], ["O", 0.5593, 0.7514, 0.3197], ["Nd", 0.3038, 0.3451, 0.5153], ["Hf", 0.4825, 0.039, 0.0903], ["O", 0.5244, 0.2116, 0.4451], ["O", 0.3596, 0.5964, 0.1413], ["O", 0.4311, 0.7546, 0.749], ["O", 0.8335, 0.0582, 0.3386], ["O", 0.6129, 0.5334, 0.2123], ["O", 0.0991, 0.5806, 0.8843], ["Hf", 0.2446, 0.1138, 0.3086], ["Nd", 0.7192, 0.2529, 0.0333], ["Hf", 0.0432, 0.2363, 0.7531], ["O", 0.187, 0.8323, 0.6092], ["O", 0.4826, 0.2255, 0.0532], ["O", 0.1014, 0.6932, 0.2838], ["O", 0.7296, 0.4312, 0.6731], ["O", 0.0818, 0.3302, 0.9114], ["O", 0.4946, 0.6256, 0.5706], ["O", 0.877, 0.1059, 0.0743], ["O", 0.9733, 0.8773, 0.2814], ["O", 0.9533, 0.8927, 0.0306], ["O", 0.587, 0.9806, 0.4103], ["Hf", 0.2563, 0.6364, 0.9911], ["Hf", 0.7808, 0.4558, 0.2739], ["Hf", 0.1887, 0.4618, 0.7773], ["Nd", 0.6409, 0.7357, 0.6927], ["O", 0.961, 0.7318, 0.4987], ["O", 0.0479, 0.1796, 0.3258], ["O", 0.9055, 0.6221, 0.0201], ["O", 0.157, 0.4665, 0.404], ["O", 0.15, 0.067, 0.1515], ["O", 0.9114, 0.3759, 0.1618], ["Hf", 0.2483, 0.5849, 0.2961], ["Hf", 0.4424, 0.9099, 0.8354], ["O", 0.5734, 0.9078, 0.9725], ["Hf", 0.4834, 0.0506, 0.5609], ["O", 0.3018, 0.1175, 0.4948], ["Nd", 0.4367, 0.2566, 0.8328], ["Nd", 0.5722, 0.7161, 0.0974], ["O", 0.7973, 0.8928, 0.8407], ["O", 0.7013, 0.1015, 0.9018], ["O", 0.5992, 0.159, 0.6755], ["O", 0.3206, 0.489, 0.9054]]}, "run_times": ["r²SCAN and HSE06 on the channel's crystal in our DFT code (8 atoms): 8 s on 16 vCPUs (Intel Xeon).", "melt, quench and vibrations of the glass with PET-MAD, 6 runs (97 atoms): 1,496 to 2,676 s each on 4 vCPUs (AMD EPYC).", "r²SCAN relaxation of the glass in our DFT code, 6 runs (97 atoms): 206 to 702 s each on 16 vCPUs (AMD EPYC, Intel Xeon).", "levels of the glass in our DFT code, once with HSE06 and twice with dielectric-dependent PBE0, 6 runs (97 atoms): 371 to 950 s each on 16 vCPUs (AMD EPYC, Intel Xeon).", "melt and quench of the insulator on the channel with PET-MAD, 10 runs (274 atoms): 667 to 1,677 s each on 16 vCPUs (AMD EPYC, Intel Xeon).", "r²SCAN relaxation of the stack in our DFT code, 10 runs (370 atoms): 301 to 1,087 s each on 16 vCPUs (AMD EPYC, Intel Xeon)."]}